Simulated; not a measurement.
{"formula": "Ag5Zn", "space_group": "Cm", "property": "plasma frequency and Fermi velocity", "method": {"name": "r²SCAN", "program": "The DFT code and BoltzTraP2 26.3.1", "known_error": "In our tests on 28 metals, its plasma frequencies missed the measured ones by 13% in the median and were mostly too high, most of all in the magnets Fe and FeSn, at 1.7 and 2.6 times the measured."}, "notes": ["BoltzTraP2 interpolated the bands from 4606 irreducible k-points. The sums over the Fermi surface are at 300 K, without spin–orbit coupling. The plasma frequency is Drude's, unscreened. All electrons are taken to have one mean free path λ, which isn't calculated. Correlations that make electrons heavier are left out."], "values": {"plasma_frequency_eV": 7.77, "rms_fermi_velocity_1e5_m_per_s": 12.3, "resistivity_times_mean_free_path_1e-16_ohm_m2": 10.5, "lowest_plasma_frequency_eV": 7.56, "highest_plasma_frequency_eV": 8.06, "resistivity_times_mean_free_path_along_best_axis_1e-16_ohm_m2": 10.3, "resistivity_times_mean_free_path_along_worst_axis_1e-16_ohm_m2": 10.9}, "structure": {"cell": {"a": 10.582, "b": 2.92, "c": 6.789, "beta": 106.67}, "sites": [["Ag", "2a", 0, 0, 0], ["Ag", "2a", 0.0418, 0, 0.6056], ["Ag", "2a", 0.3216, 0, 0.6774], ["Ag", "2a", 0.3726, 0, 0.2574], ["Ag", "2a", 0.6601, 0, 0.3361], ["Zn", "2a", 0.7103, 0, 0.935]], "relaxed_in": "r²SCAN", "starting_structure": "a calculated one from the Alexandria database"}, "ground_state": {"method": "r²SCAN", "program": "dft", "energy_above_hull_meV_per_atom": 13, "magnetic_order": "none"}, "notes_on_the_results": {"notes": ["The plasma frequency is 8.06 eV at 12° from c, 7.67 at 12° from the normal to the bc plane and 7.56 along b, with a root mean square of 7.77. On their own k-mesh, these sums have 0.25 states per eV and atom at the Fermi level.", "The resistivity times λ is 10.3 × 10⁻¹⁶ Ω m² along c, 10.4 along b and 10.9 normal to the bc plane, with a harmonic mean of 10.5."]}, "run_times": {"this_property": ["r²SCAN single point with band energies (6 atoms, 480 k-points, bands at 209 k-points): 46 s on 4 vCPUs (Intel Xeon).", "r²SCAN single point with band energies, 10 runs (6 atoms, 480 k-points): from 16 s (bands at 320 k-points) to 41 s (bands at 1,152 k-points) on 16 vCPUs (Intel Xeon), summing to 4.4 min.", "BoltzTraP2, band interpolation and Boltzmann transport, 3 runs (6 atoms, 5 bands): from 5 s (614 irreducible k-points) to 10 s (1,602 irreducible k-points) on 4 vCPUs (AMD EPYC), summing to 21 s.", "BoltzTraP2, band interpolation and Boltzmann transport (6 atoms, 5 bands, 4,606 irreducible k-points): 55 s on 32 vCPUs (Intel Xeon).", "Together these used 1.7 vCPU-hours."]}}